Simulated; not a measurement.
{"formula": "Tl5Ca3Cl12", "space_group": "P-62m", "property": "relaxed structure and formation energy", "method": {"name": "r²SCAN+rVV10", "program": "our DFT code"}, "notes": ["A learned potential took the relaxation's first steps, and DFT finished it. No distortion of lower symmetry was looked for, except any that an order of spins or orbitals brings, so the crystal may be unstable against one.", "The values with spin–orbit coupling rest on a further run, with no atom moved. All the others leave it out. In our tests on six compounds, our DFT code and VASP differed by 0.01 eV per atom on average in the coupling's effect on the formation energy.", "The hull is built from a list of measured and predicted phases of these elements, in the same method. Most of those were relaxed by a learned potential and then loosely by DFT, which in a few left the potential's cell as it was.", "Without spin–orbit coupling, which lowers free atoms of Tl, Pb, Bi and Po, the cohesive energy is too high.", "The states at the Fermi level are averaged over about 0.1 eV.", "A label such as Tl1 counts that element's sites, in the structure's order.", "The formation energy is relative to hcp Tl, fcc Ca and Cl₂ molecules.", "Our list of phases has no other structure of this formula, so none was compared."], "caution": "Some of these results are doubtful; see the notes after them.", "structure": {"cell": {"a": 12.568, "c": 4.122}, "sites": [["Tl", "2c", "1/3", "2/3", 0], ["Tl", "3f", 0.2871, 0, 0], ["Ca", "3g", 0.6716, 0, 0.5], ["Cl", "3f", 0.5315, 0, 0], ["Cl", "3f", 0.8172, 0, 0], ["Cl", "6k", 0.1998, 0.451, 0.5]], "relaxed_in": "r²SCAN+rVV10", "before_relaxation": {"source": "a calculated one from the Alexandria database", "space_group": "P-62m", "cell": {"a": 12.847, "c": 4.227}, "sites": [["Tl", "2c", "1/3", "2/3", 0], ["Tl", "3f", 0.2883, 0, 0], ["Ca", "3g", 0.6709, 0, 0.5], ["Cl", "3f", 0.5338, 0, 0], ["Cl", "3f", 0.813, 0, 0], ["Cl", "6k", 0.1997, 0.4475, 0.5]]}}, "values": {"formation_energy_eV_per_atom": -1.888, "energy_above_hull_meV_per_atom": 42, "cohesive_energy_eV_per_atom": 3.6, "band_gap_eV": 0.0, "states_at_fermi_level_per_eV_per_atom": 0.26, "unenhanced_sommerfeld_coefficient_mJ_per_K2_per_mol_of_atoms": 0.62, "density_g_per_cm3": 4.62, "volume_Å3_per_atom": 28.2, "magnetic_order": "none", "formation_energy_with_spin_orbit_eV_per_atom": -1.844, "band_gap_with_spin_orbit_eV": 0.0, "states_at_fermi_level_with_spin_orbit_per_eV_per_atom": 0.26, "dimensions_of_bonding": 3, "is_polar": false, "nearest_neighbours_Å": {"Ca–Cl": 2.71, "Tl–Cl": 3.07}, "neighbours": {"Tl1": "9 Cl (6 at 3.14 and 3 at 3.65 Å)", "Tl2": "7 Cl (1 at 3.07, 4 at 3.10 and 2 at 3.16 Å)", "Ca": "6 Cl (2 at 2.71, 2 at 2.73 and 2 at 2.76 Å) [CaCl₆ octahedron, angles 82 to 99°]", "Cl1": "2 Ca at 2.71 Å (99° apart) and 3 Tl (1 at 3.07 and 2 at 3.65 Å)", "Cl2": "2 Ca at 2.76 Å (97° apart) and 2 Tl at 3.16 Å", "Cl3": "1 Ca at 2.73 Å and 4 Tl (2 at 3.10 and 2 at 3.14 Å)"}, "lowest_mixture_of_other_formulas": [{"formula": "TlCaCl3", "space_group": "Cmcm", "share_of_atoms": 0.75, "formation_energy_eV_per_atom": -2.191, "structure_is_from": "the Materials Project"}, {"formula": "Tl2Cl3", "space_group": "Pnma", "share_of_atoms": 0.25, "formation_energy_eV_per_atom": -1.147, "structure_is_from": "the Materials Project"}], "energy_above_that_mixture_meV_per_atom": 42}, "notes_on_the_results": {"notes": ["Through its 9 Cl, Tl1 shares faces with 5 Tl, edges with 6 Ca, and corners with 9 Tl. Through its 7 Cl, Tl2 shares faces with 2 Tl, edges with 2 Tl and 4 Ca, and corners with 6 Tl and 2 Ca. Through its 6 Cl, Ca shares edges with 8 Tl and 2 Ca, and corners with 2 Tl.", "No moments survive from a start with parallel spins.", "In our runs, under 1% of the halogen-rich crystals that began from a measured structure were metals without moments. So the real crystal may distort, split its valences or take moments, and have a gap, though HSE06 seldom opened one in such a metal's own structure."], "on_the_method": {"known_error": "On compounds with a large volume per atom in our tests, it missed measured formation enthalpies by 0.06 eV per atom and volumes by 1.7% on average. Its competing phases and elements may have used any of our builds. Put on one zero, their energies agreed within 0.13 meV per atom in nine of ten, but about one magnetic run in fifty ended in another state."}}, "run_times": {"relaxation_and_ground_state": ["The learned potential PET-MAD, first guess at the structure, which DFT may not use (20 atoms): 10 s on 4 vCPUs (AMD EPYC).", "Our DFT code, r²SCAN+rVV10 single point, 2 runs (20 atoms): 25 s (63 k-points, light settings) and 52 s (24 k-points, spin-polarised) on 4 vCPUs (Intel Xeon).", "Our DFT code, r²SCAN+rVV10 single point (20 atoms, 63 k-points, spin-polarised, light settings): 12 s on 16 vCPUs (Intel Xeon).", "Our DFT code, r²SCAN+rVV10 relaxation, 2 runs (20 atoms): 30 s (81 k-points, 7 steps) and 35 s (192 k-points, 2 steps) on 16 vCPUs (Intel Xeon).", "Our DFT code, r²SCAN+rVV10 single point with band energies (20 atoms, 160 k-points, bands at 66 k-points): 43 s on 16 vCPUs (Intel Xeon).", "Our DFT code, r²SCAN+rVV10 single point with density of states (20 atoms, 63 k-points, 504-point k-mesh for the density of states): 24 s on 16 vCPUs (Intel Xeon).", "Our DFT code, r²SCAN+rVV10+SOC single point with density of states (20 atoms, 63 k-points, 504-point k-mesh for the density of states): 84 s on 16 vCPUs (Intel Xeon).", "Together these used 67 vCPU-minutes."]}}